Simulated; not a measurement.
{"formula": "ScCoSb", "space_group": "P6_3mc", "property": "magnetic ordering temperature, exchange couplings and magnons", "method": {"name": "r²SCAN linear response, with a classical Monte Carlo", "program": "The DFT code and UppASD 6.0.2"}, "notes": ["The spins are turned slightly, with all the electrons free to relax, and the energy is mapped on E = −Σ J e·e over pairs of unit vectors, so a positive J favours parallel spins.", "The Curie–Weiss temperature is much rougher than an ordering temperature, and can have the wrong sign where couplings compete.", "A coupling's neighbours are the number of such pairs that an atom of its first site has, on average.", "The values leave out spin–orbit coupling.", "The remaining notes are on the crystal's structure and ground state.", "r²SCAN puts the magnetic metals Cr, Fe and Co too low in energy beside many of their compounds, so one that has been made can seem unstable, most of all where that element is among its competing phases.", "r²SCAN can give a metal moments that are too large, or that the real one lacks, and can choose the wrong order."], "caution": "Some of these results are doubtful; see the notes after them.", "structure": {"cell": {"a": 4.328, "c": 6.721}, "sites": [["Sc", "2a", 0, 0, 0], ["Co", "2b", "1/3", "2/3", 0.1667], ["Sb", "2b", "1/3", "2/3", 0.7635]], "relaxed_in": "r²SCAN", "starting_structure": "a calculated one from the Open Quantum Materials Database"}, "values": {"neel_temperature_K": 56, "mean_field_temperature_K": 86, "curie_weiss_temperature_K": 6.5, "model_keeps_the_order": true, "magnon_bandwidth_meV": 112, "fastest_magnon_speed_km_per_s": 18, "mean_spins_with_what_they_induce_μB": {"Co": 0.92}, "chief_couplings": [{"pair": "Co–Co", "distance_Å": 4.19, "neighbours": 2, "spins": "parallel", "J_meV": 0.32}, {"pair": "Co–Co", "distance_Å": 4.19, "neighbours": 4, "spins": "opposed", "J_meV": -0.09}, {"pair": "Co–Co", "distance_Å": 4.33, "neighbours": 6, "spins": "67% opposed", "J_meV": -3.41}, {"pair": "Co–Co", "distance_Å": 6.02, "neighbours": 6, "spins": "parallel", "J_meV": 3.25}, {"pair": "Co–Co", "distance_Å": 6.72, "neighbours": 2, "spins": "parallel", "J_meV": 0.59}, {"pair": "Co–Co", "distance_Å": 7.42, "neighbours": 12, "spins": "67% opposed", "J_meV": {"from": 0.49, "to": 0.78}}, {"pair": "Co–Co", "distance_Å": 7.5, "neighbours": 2, "spins": "parallel", "J_meV": -0.81}, {"pair": "Co–Co", "distance_Å": 7.5, "neighbours": 4, "spins": "opposed", "J_meV": -0.55}, {"pair": "Co–Co", "distance_Å": 8.66, "neighbours": 2, "spins": "parallel", "J_meV": -0.87}, {"pair": "Co–Co", "distance_Å": 8.66, "neighbours": 4, "spins": "parallel", "J_meV": -0.6}]}, "ground_state": {"method": "r²SCAN", "program": "dft", "energy_above_hull_meV_per_atom": 120, "magnetic_order": "antiferromagnetic"}, "notes_on_the_results": {"notes": ["In this calculation it is a metal.", "All of one atom's couplings add up to: Co +20.5 meV. In such a sum each counts as positive where it favours this order. The model fades them out between 12 and 24 Å, and each sum is of the faded ones, though the chief couplings are given whole. Pairs that the crystal's symmetry relates have different couplings in this order, which no Heisenberg model on a rigid lattice would give. One cause may be that the order strains the cell, so that the pairs' lengths differ from those listed by up to 0.02 Å. The couplings are therefore averaged, and then add up to: Co +22.3 meV. In the model, parallel spins lie 10 meV per spin above this order, with the structure held.", "In the model this order is stable against every small turn, so no spiral, canting or other order lies lower. That is for the averaged couplings. With those that were calculated, a small turn lowers this order's energy. But the DFT code, with all the couplings that its k-mesh gives and none faded out, warned that the order is unstable. So it is doubtful that the order holds, though the model keeps it.", "Moments this small change their size as they turn, which the model leaves out, so the temperatures may be wrong by a factor of two or more. Couplings that oppose this order cancel 49% of those that favour it. The Monte Carlo's figure is sensitive to errors in that share.", "The magnons are from linear spin-wave theory without anisotropy. The long waves' speed in the slowest direction couldn't be settled. The higher magnons would be broadened by the electrons' spin flips. The model holds these small moments at a fixed size, so its magnons may be far off.", "The response is on a k-mesh of 500 points, with a smearing of 0.1 eV.", "A metal's distant couplings converge slowly. In our test on 142 metals of up to 16 atoms, by the force theorem, a k-mesh 1.5 times as fine, with the couplings faded out by 36 Å, changed the mean-field temperature by a median 1%. It changed those stiffnesses and magnon speeds that we would give as values by a median 3%, and one in ten by over 14%, and it reversed the order's stability against small turns in 9 of the metals.", "The remaining notes are on the crystal's structure and ground state.", "Another structure of this formula, one built by analogy with a form of ScCoP, in space group Pnma, lies 22 meV per atom below the crystal.", "In its magnetic order, a distortion shifts atoms by up to 0.01 Å, which is averaged out in the structure that is given."]}, "run_times": {"this_property": ["r²SCAN single point (12 atoms, 72 k-points, spin-polarised, light settings): 27 s on 4 vCPUs (Intel Xeon).", "r²SCAN single point with exchange couplings (12 atoms, 500 k-points, spin-polarised): 21 min on 16 vCPUs (Intel Xeon).", "UppASD, classical Heisenberg Monte Carlo temperature scan with the model's ground state and spin waves (4 spins and 2,152 couplings per cell, supercells of some thousands of spins): 9.5 min on 2 vCPUs (AMD EPYC).", "Together these used 5.8 vCPU-hours."]}}